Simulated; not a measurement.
{"step": "Si–Si + HCl → Si–Cl + H–Si", "site": "one of the stack's own Si–Si bonds", "place": "1.6 Å into the Si₀.₅Ge₀.₅ from interface 1, strained Si₀.₅Ge₀.₅(001) under SiO₂", "stack": "SiO₂ on strained Si₀.₅Ge₀.₅(001)", "series": ["the reactions of one bond (at Si89–Si104, one of the stack's own Si–Si bonds) in a stack of SiO₂ on strained Si₀.₅Ge₀.₅(001), by the reagent"], "model": "The clean cell has 208 atoms and is 10.9 × 10.9 Å in the plane. It repeats 18 Å of Si₀.₅Ge₀.₅ and 12 Å of amorphous SiO₂, with no vacuum. In the plane the Si₀.₅Ge₀.₅ has r²SCAN's lattice constant of Si (a = 5.444 Å). The alloy is ordered, but its atoms that bond to the film's anions are all Si, and so are those that bear H. Its band edges are those of a 16-atom cell, which in r²SCAN lay within 0.06 eV (about 10% of the gap) of the mean of six random 64-atom ones. The film is one small, fully bonded network of about 2.2 g/cm³, which stands in for the glass. The channel's atoms with one, two and three bonds to O number 2, 5 and 2 at interface 1, and 2, 5 and 0 at interface 2. The cell has the bonds of a model of SiO₂ on Si(001). That is one of 48 networks that were annealed by switching bonds under a model of springs, with six H atoms on chosen sorts of site. The learned potential PET-MAD relaxed the lowest, and r²SCAN chose among eight for a low energy, a clean gap, a small field in the channel and a usual density. The cell was aged until 47 anneals and pushes with PET-MAD proposed nothing that r²SCAN put 0.01 eV lower. r²SCAN then relaxed its atoms and its period. A real interface has many local structures, and this is only one. The disorder of so small a cell leaves a built-in field of about 0.5 V/nm in the film, in HSE06, which shifts its levels with depth.", "method": "Plane-wave PAW DFT in our DFT code, with waves that fade out about a cutoff of 510 eV and end at 561, the one k-point (¼, ¼, ¼) and 0.01 eV of Gaussian smearing. A model of springs sketched routes for this step, with its possible partners and the sides from which they meet. PET-MAD and another learned potential followed those, and proposed 3 routes. The meta-GGA r²SCAN took a single point at each one's top, and relaxed the ends of each, with all atoms free in a fixed lattice. It ran a climbing-image nudged elastic band of five inner images on 2 of them, and the one with about the lowest top is given, with a preference for the named bonds and for low ends. The screened hybrid HSE06 then relaxed that route's ends and band again. The values in the double range-separated hybrid HISS are single points on HSE06's structures. The values in r²SCAN+rVV10 and the GGA RPBE are single points on r²SCAN's structures. The periodic images of each stage's fitted dipole are removed by this study's own model of layered dielectrics. Every functional's start, top and end were solved with a search for lower electronic states. This is one step at one site of one model, and another mechanism can be lower. The energies have no vibrations, tunnelling or temperature.", "known_errors": "Against 10 measured activation energies of H₂'s reaction with dangling bonds and of the H's loss, with zero-point terms, HSE06 was 0.35 eV off on average (16% of their size). That missed our marks, but beat predicting no change between like cases. The others' mean misses were: HISS 0.36 eV (17%), r²SCAN 0.39 eV (18%). At the Si and Ge of a channel, its barriers counted from H₂ in the gas were on average 0.33 eV too low (21%), and its energies to free an H atom 0.48 eV too high (18%). Some of the measured barriers count from H₂ dissolved in the oxide, which could move that first error by 0.1 eV (6%) either way. Those are all in Si, SiGe, SiC or SiO₂, and no other material's, passivant's or step's energy was checked. In 162 cases drawn at random, a wider search from another seed found a top over 0.1 eV lower in r²SCAN for 11, by up to 1.05 eV (65% of its barrier). In 124 cases, VASP's r²SCAN barrier on the same structures differed by 0.01 eV on average (0.9%).", "notes": ["In HSE06 the path passes a well of at least 0.54 eV, so it is more than one step, and only one of its tops was climbed.", "In r²SCAN the path passes a well of at least 0.51 eV, so it is more than one step, and only one of its tops was climbed."], "conventions": "The reaction energy is the end's less the start's. Each is this route's own local minimum, with the reactants or the products side by side, and their lowest form can lie well under it. Atoms keep their numbers in the clean stack, but for added ones and the site's own H, which follow those, and z runs across the layers. Each near atom is given in one periodic image, so a bond may cross the cell's edge. An IAO charge is an atom's charge in our DFT code's intrinsic atomic orbitals.", "bonds_in_HSE06": {"broken": ["Si89–Si104", "Cl209–H210"], "formed": ["Si89–H210", "Si104–Cl209"]}, "barrier_eV": {"HSE06": 1.44, "HISS": 1.61, "r²SCAN": 1.34, "r²SCAN+rVV10": 1.32, "RPBE": 1.32}, "reverse_barrier_eV": {"HSE06": 0.91, "HISS": 1.09, "r²SCAN": 0.83, "r²SCAN+rVV10": 0.82, "RPBE": 0.66}, "reaction_energy_eV": {"HSE06": 0.53, "HISS": 0.51, "r²SCAN": 0.5, "r²SCAN+rVV10": 0.5, "RPBE": 0.65}, "eV over the neutral site alone and HCl in the gas": {"start": {"HSE06": 0.75, "HISS": 0.67, "r²SCAN": 0.51, "r²SCAN+rVV10": 0.21, "RPBE": 1.29}, "top": {"HSE06": 2.2, "HISS": 2.28, "r²SCAN": 1.85, "r²SCAN+rVV10": 1.54, "RPBE": 2.6}, "end": {"HSE06": 1.28, "HISS": 1.18, "r²SCAN": 1.01, "r²SCAN+rVV10": 0.72, "RPBE": 1.94}}, "agreement_of_the_functionals": {"spread_of_the_barrier": "0.29 eV, or 20% of HSE06's barrier", "all_give_the_reaction_energy_one_sign": true}, "paths": {"HSE06": {"distance_along_it_angstrom": [0.0, 1.81, 3.53, 5.04, 6.62, 8.33, 9.91], "uncorrected_energy_eV": [0.0, 0.16, 0.63, 1.45, 0.83, 1.38, 0.53], "lengths_angstrom": {"Si89–Si104": [2.32, 2.33, 2.35, 2.55, 2.99, 3.09, 3.22], "Si89–H210": [5.47, 3.81, 2.65, 1.78, 1.6, 1.57, 1.49], "Si104–Cl209": [4.9, 4.6, 3.88, 3.27, 4.35, 3.11, 2.1], "Cl209–H210": [1.29, 1.29, 1.29, 1.76, 3.6, 2.54, 2.6]}}, "r²SCAN": {"distance_along_it_angstrom": [0.0, 1.11, 3.25, 4.93, 6.6, 8.22, 9.89], "uncorrected_energy_eV": [0.0, 0.07, 0.54, 1.34, 0.72, 1.23, 0.5], "lengths_angstrom": {"Si89–Si104": [2.33, 2.33, 2.34, 2.54, 3.02, 3.09, 3.23], "Si89–H210": [5.43, 4.37, 2.73, 1.79, 1.6, 1.57, 1.49], "Si104–Cl209": [4.86, 4.78, 3.95, 3.29, 4.42, 3.22, 2.1], "Cl209–H210": [1.29, 1.28, 1.29, 1.78, 3.71, 2.61, 2.6]}}}, "hydrogen's_vibrations_in_r²SCAN": {"moving_atoms_with_all_others_held": ["H210"], "harmonic_modes_per_cm": {"start": [347, 483, 2743], "top": ["468i", 767, 1353], "end": [676, 906, 2086]}, "zero_point_energy_to_add_eV": {"barrier": {"H": -0.09, "D": -0.064}, "reverse_barrier": {"H": -0.096, "D": -0.068}, "reaction_energy": {"H": 0.006, "D": 0.004}}}, "rates": {"about": "Estimates as (kT/h) exp(−barrier/kT), with any zero-point term above, and with no entropy or tunnelling. They are for atoms that already lie as at that end, so the supply of a reactant isn't in them. A barrier under 0.15 eV has none, nor has a path with no top between its ends, or an end that is held or that lies over a dip. The isotope ratio is from the harmonic partition functions of the modes above. An error of 0.1 eV is a factor of 18 at 125 °C, and of 6 at 400 °C.", "forward at 125 °C": {"log10_per_second": {"HSE06": -4.2, "HISS": -6.3, "r²SCAN": -2.9, "r²SCAN+rVV10": -2.7, "RPBE": -2.7}, "spread_in_decades": 3.6, "rate_over_that_with_D_for_every_moving_H": 2.7}, "forward at 400 °C": {"log10_per_second": {"HSE06": 3.0, "HISS": 1.8, "r²SCAN": 3.8, "r²SCAN+rVV10": 3.9, "RPBE": 3.9}, "spread_in_decades": 2.1, "rate_over_that_with_D_for_every_moving_H": 2.0}, "reverse at 125 °C": {"log10_per_second": {"HSE06": 2.6, "HISS": 0.3, "r²SCAN": 3.6, "r²SCAN+rVV10": 3.8, "RPBE": 5.8}, "spread_in_decades": 5.5, "rate_over_that_with_D_for_every_moving_H": 2.4}, "reverse at 400 °C": {"log10_per_second": {"HSE06": 7.1, "HISS": 5.7, "r²SCAN": 7.7, "r²SCAN+rVV10": 7.7, "RPBE": 8.9}, "spread_in_decades": 3.2, "rate_over_that_with_D_for_every_moving_H": 1.8}}, "electrons_in_HSE06": {"gap of Si₀.₅Ge₀.₅, eV": 0.74, "start": {"iao_charges": {"Cl209": -0.16, "H210": 0.24, "Si89": 0.49, "Si104": 1.02}}, "top": {"iao_charges": {"Cl209": -0.43, "H210": 0.04, "Si89": 0.63, "Si104": 1.12}}, "end": {"iao_charges": {"Cl209": -0.26, "H210": -0.17, "Si89": 0.71, "Si104": 1.23}}}, "ends_in_HSE06": {"start": [{"atom": "Cl209", "bonds_angstrom": {"H210": 1.29}}, {"atom": "H210", "bonds_angstrom": {"Cl209": 1.29}}, {"atom": "Si89", "bonds_angstrom": {"O107": 1.634, "Si83": 2.308, "Si104": 2.325, "Ge86": 2.37}, "bond_angles_degrees": [103.9, 103.9, 104.7, 110.3, 111.0, 121.8]}, {"atom": "Si104", "bonds_angstrom": {"O196": 1.637, "O144": 1.652, "Si96": 2.3, "Si89": 2.325}, "bond_angles_degrees": [105.2, 106.6, 107.0, 107.4, 111.3, 119.3]}], "end": [{"atom": "Cl209", "bonds_angstrom": {"Si104": 2.095}}, {"atom": "H210", "bonds_angstrom": {"Si89": 1.492}}, {"atom": "Si89", "bonds_angstrom": {"H210": 1.492, "O107": 1.615, "Si83": 2.288, "Ge86": 2.295}, "bond_angles_degrees": [95.2, 101.9, 105.6, 112.7, 115.5, 125.3]}, {"atom": "Si104", "bonds_angstrom": {"O144": 1.644, "O196": 1.649, "Cl209": 2.095, "Si96": 2.314}, "bond_angles_degrees": [91.0, 103.0, 108.9, 113.5, 114.3, 124.0]}]}, "near_atoms_in_HSE06_angstrom": {"start": {"H210": [2.78, 0.8, 3.05], "Cl209": [2.37, -0.36, 2.65], "Si104": [-1.7, -0.22, -0.09], "Si89": [-0.18, 0.76, -1.55], "O196": [-1.14, -1.03, 1.22], "O107": [0.81, 1.79, -0.76], "O144": [-2.69, 0.98, 0.47], "O197": [0.06, 2.22, 1.7], "Si97": [0.55, 2.95, 0.34], "Si83": [1.25, -0.5, -2.84], "Si131": [-0.52, -2.29, 2.02], "O190": [0.86, -2.76, 1.33], "Si92": [2.6, -1.78, -1.43], "H106": [3.0, 0.78, 0.32], "Si96": [-2.86, -1.74, -1.36], "Si99": [1.6, -3.36, 0.0], "Si100": [3.86, -0.33, -0.13], "O192": [0.28, 0.96, 3.97], "Ge86": [-1.49, 2.18, -2.92], "O204": [-0.19, -1.75, 3.51], "Si101": [-3.78, 2.11, -0.03], "Ge88": [-1.46, -3.18, -2.67], "Ge103": [-4.17, -2.77, 0.37], "Si87": [-4.15, -0.43, -2.81], "Si78": [-2.85, 0.85, -4.28], "O174": [-5.16, -0.06, 2.36], "O200": [4.66, -2.43, 2.66], "O183": [2.89, -2.69, 4.59], "O172": [4.32, 1.7, 3.9], "Si135": [5.4, 0.48, 3.85], "O206": [4.79, -0.76, 4.7]}, "top, those over 0.1 Å from the start": {"H210": [0.0, 0.0, 0.0], "Cl209": [1.35, -0.25, 1.1], "Si104": [-1.75, -0.32, 0.05], "O196": [-1.4, -1.25, 1.32], "O107": [0.7, 2.0, -0.9], "O197": [-0.05, 2.33, 1.65], "Si97": [0.52, 3.06, 0.32], "Si131": [-0.54, -2.42, 2.09], "O190": [0.74, -3.04, 1.34], "Si92": [2.63, -1.73, -1.31], "H106": [3.39, 1.1, 0.45], "Si100": [3.87, -0.22, -0.03], "O192": [0.38, 0.88, 3.82], "O204": [-0.1, -1.81, 3.52], "O200": [4.55, -2.39, 2.65], "O183": [2.79, -2.68, 4.57], "O206": [4.68, -0.74, 4.68]}, "end, those over 0.1 Å from the start": {"H210": [-1.27, 0.16, -1.47], "Cl209": [0.35, -0.27, 0.52], "Si104": [-1.73, -0.5, 0.38], "Si89": [-0.16, 1.02, -2.0], "O196": [-1.74, -1.49, 1.7], "O107": [0.5, 2.03, -0.93], "O144": [-2.58, 0.89, 0.59], "O197": [0.03, 2.37, 1.69], "Si97": [0.44, 3.07, 0.3], "Si83": [1.36, -0.44, -2.9], "Si131": [-0.63, -2.58, 2.25], "O190": [0.66, -3.0, 1.36], "H106": [3.03, 0.64, 0.69], "Si96": [-2.78, -1.77, -1.24], "Si100": [3.86, -0.38, -0.02], "O192": [0.39, 0.75, 3.73], "Ge86": [-1.53, 2.42, -3.19], "O204": [-0.06, -1.94, 3.62], "Si101": [-3.69, 2.01, 0.03], "Ge103": [-4.12, -2.9, 0.42], "Si87": [-4.08, -0.41, -2.71], "O174": [-5.16, -0.19, 2.4], "O200": [4.54, -2.5, 2.67], "O183": [2.76, -2.77, 4.56], "O172": [4.35, 1.6, 3.94], "Si135": [5.38, 0.36, 3.89], "O206": [4.66, -0.84, 4.69]}}, "other_routes_in_r²SCAN": ["Its top lies 0.00 eV over the given one's, and in it Si89–H210 also forms, Si100–Cl209 also forms and Si89–Cl209 doesn't change as named."], "run_times": ["r²SCAN relaxation in our DFT code (208 atoms): 57 s on 16 vCPUs (AMD EPYC).", "r²SCAN single point with a search for lower states in our DFT code, 4 runs (208 to 210 atoms): 113 to 410 s each on 16 vCPUs (AMD EPYC, Intel Xeon Platinum 8124M).", "sketches of the reaction's routes from a model of springs: 5 s on 2 vCPUs (AMD EPYC).", "searches for saddles and their ends with a learned potential, and not DFT (210 atoms): 24 s on one shared H100.", "r²SCAN single point in our DFT code, 3 runs (210 atoms): 32 to 48 s each on 16 vCPUs (AMD EPYC).", "r²SCAN relaxation of a reaction's end in our DFT code, 6 runs (210 atoms): 82 to 519 s each on 16 vCPUs (AMD EPYC, Intel Xeon, Intel Xeon 6975P-C).", "search of the reaction's routes with the learned potential PET-MAD (210 atoms): 727 s on 16 vCPUs (AMD EPYC).", "r²SCAN elastic band in our DFT code, 2 runs (210 atoms): 728 to 1,403 s each on 16 vCPUs (AMD EPYC, Intel Xeon).", "HSE06 relaxation in our DFT code (208 atoms): 292 s on 16 vCPUs (AMD EPYC).", "HSE06 single point with a search for lower states in our DFT code (208 atoms): 31 s on one H200.", "HSE06 relaxation of a reaction's end in our DFT code, 2 runs (210 atoms): 304 to 393 s each on 16 vCPUs (AMD EPYC, Intel Xeon 6975P-C).", "HSE06 elastic band in our DFT code (210 atoms): 2,539 s on 32 vCPUs (Intel Xeon).", "HSE06 single point with a search for lower states in our DFT code, 3 runs (210 atoms): 709 to 1,101 s each on 32 vCPUs (Intel Xeon).", "HISS single point with a search for lower states in our DFT code, 3 runs (210 atoms): 615 to 1,008 s each on 32 vCPUs (AMD EPYC, Intel Xeon).", "HISS single point with a search for lower states in our DFT code (208 atoms): 64 s on one H100.", "RPBE single point with a search for lower states in our DFT code, 4 runs (208 to 210 atoms): 69 to 85 s each on 16 vCPUs (AMD EPYC).", "r²SCAN+rVV10 single point with a search for lower states in our DFT code, 4 runs (208 to 210 atoms): 103 to 201 s each on 16 vCPUs (AMD EPYC, AMD EPYC 9755, Intel Xeon 6975P-C).", "r²SCAN displacements of hydrogen in our DFT code, 3 runs (210 atoms): 169 to 410 s each on 16 vCPUs (AMD EPYC, AMD EPYC 9755, Intel Xeon)."]}